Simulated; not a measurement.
{"formula": "Tl2SrCaCl6", "space_group": "R3", "property": "refractive index and optical absorption", "method": {"name": "r²SCAN with spin–orbit coupling, by independent particles, with the shift that would give HSE06's gap without the coupling, and without excitons, local fields or phonons", "program": "dft", "known_error": "In our tests it missed 15 measured gaps of compounds of Tl, Pb or Bi by 0.4 eV on average, mostly too low, and eight refractive indices were 4% too high."}, "notes": ["Each transition is smeared by 0.1 eV, which limits how well an onset is placed.", "In our tests on five halides of Tl or Pb, HSE06's gap with the coupling was 0.4 to 1.0 eV narrower than the measured one.", "The remaining notes are on the crystal's structure and ground state.", "Without spin–orbit coupling, the gap in r²SCAN+rVV10 of a halide of Tl or Pb is typically about 10% too narrow.", "With spin–orbit coupling a gap in r²SCAN+rVV10 is usually too narrow, so it needn't be nearer the real one than the gap without."], "values": {"refractive_index_at_long_wavelengths": 1.81, "electronic_permittivity": 3.26, "refractive_index_at_589_nm": 1.85, "refractive_index_at_589_nm_by_polarisation": {"across c": 1.86, "along c": 1.83}, "birefringence_at_long_wavelengths": 0.028, "birefringence_at_589_nm": 0.031, "abbe_number": 27, "onset_of_direct_absorption_at_1_per_μm_eV": 5.13, "onset_above_band_gap_eV": 0.1, "onset_of_direct_absorption_at_10_per_μm_eV": 5.15, "direct_absorption_at_589_nm_per_μm": 0, "efficiency_of_an_ideal_solar_cell_0.5_μm_thick_by_direct_absorption_percent": 0.0}, "structure": {"cell": {"a": 7.643, "c": 18.361}, "sites": [["Tl", "3a", 0, 0, 0], ["Tl", "3a", 0, 0, 0.5001], ["Sr", "3a", 0, 0, 0.2279], ["Ca", "3a", 0, 0, 0.7265], ["Cl", "9b", 0.0798, 0.3388, 0.7995], ["Cl", "9b", 0.0874, 0.7266, 0.3017]], "relaxed_in": "r²SCAN+rVV10", "starting_structure": "a calculated one from the Alexandria database"}, "ground_state": {"method": "r²SCAN+rVV10", "program": "dft", "energy_above_hull_meV_per_atom": 47, "magnetic_order": "none"}, "notes_on_the_results": {"notes": ["Every transition is moved up by 0.57 eV, which without the coupling would make the least direct gap 5.48 eV, as in HSE06. The coupling narrows r²SCAN's least direct gap by 0.34 eV, to 4.56 eV, which the shift makes 5.13 eV. It narrows r²SCAN's band gap by 0.37 eV, and the same change turns the 5.40 eV in HSE06 into 5.03 eV.", "Up to 12 eV, the mean ε₂, smoothed by 0.1 eV, has 5 peaks, of which the lowest in energy and the most prominent are 2.9 at 5.5 eV, 4.3 at 6.4 eV, 4.5 at 7.5 eV and 2.9 at 10.6 eV.", "Without the coupling, by the same functional and shift, absorption would reach 1 per μm at 5.48 eV, which is 0.08 eV above its band gap of 5.40 eV; the index at 589 nm would be 1.83; the Abbe number would be 30.0; a film's efficiency would be 0.0%."]}, "run_times": {"this_property": ["r²SCAN single point, 2 runs (10 atoms): 8 s (3×3×3 k-mesh) and 24 s (5×5×5 k-mesh) on 4 vCPUs (Intel Xeon).", "r²SCAN single point with band energies, 2 runs (10 atoms, 3×3×3 k-mesh): 9 s (bands at 10 k-points) and 36 s (bands at 42 k-points) on 4 vCPUs (Intel Xeon).", "HSE06 single point with band energies (10 atoms, 16 k-points, bands at 2 k-points): 16 s on 16 vCPUs (Intel Xeon).", "r²SCAN+SOC single point with band energies (10 atoms, 3×3×3 k-mesh, with a search for the band edges over many further k-points): 10 s on 16 vCPUs (AMD EPYC).", "r²SCAN+SOC single point with independent-particle optics (10 atoms, 4×4×4 k-mesh, 12×12×12 k-mesh for the optics, 218 bands): 7.2 min on 16 vCPUs (Intel Xeon).", "r²SCAN single point with independent-particle optics (10 atoms, 4×4×4 k-mesh, 12×12×12 k-mesh for the optics, 109 bands): 90 s on 16 vCPUs (Intel Xeon).", "r²SCAN single point with independent-particle optics (10 atoms, 4×4×4 k-mesh, 109 bands, k·p interpolation between the k-points): 64 s on 4 vCPUs (Intel Xeon).", "Together these used 2.6 vCPU-hours."]}}